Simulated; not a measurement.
{"formula": "Cu2Au5Zn2", "space_group": "C2/m", "property": "relaxed structure and formation energy", "method": {"name": "r²SCAN", "program": "dft", "known_error": "On alloys and other crystals with few anions or none in our tests, it missed measured formation enthalpies by 0.05 eV per atom and volumes by 1.5% on average. Its competing phases and elements may have used any of our builds. Put on one zero, their energies agreed within 0.13 meV per atom in nine of ten, but about one magnetic run in fifty ended in another state."}, "notes": ["DFT took every step of the relaxation. No distortion of lower symmetry was looked for, except any that an order of spins or orbitals brings, so the crystal may be unstable against one.", "The values with spin–orbit coupling rest on a further run, with no atom moved. All the others leave it out.", "The hull is built from a list of measured and predicted phases of these elements, in the same method. Most of those were relaxed by a learned potential and then loosely by DFT, which in a few left the potential's cell as it was.", "In our tests the cohesive energies of 22 transition metals missed by 0.4 eV per atom on average, and a compound carries its elements' errors in proportion.", "The states at the Fermi level are averaged over about 0.1 eV.", "A label such as Au1 counts that element's sites, in the structure's order.", "The formation energy is relative to fcc Cu, fcc Au and hcp Zn.", "Our list of phases has no other structure of this formula, so none was compared."], "structure": {"cell": {"a": 12.879, "b": 4.374, "c": 5.318, "beta": 107.3}, "sites": [["Cu", "4i", 0.2066, 0, 0.2615], ["Au", "2a", 0, 0, 0], ["Au", "4i", 0.1736, 0, 0.7298], ["Au", "4i", 0.4071, 0, 0.615], ["Zn", "4i", 0.3829, 0, 0.0807]], "relaxed_in": "r²SCAN", "before_relaxation": {"source": "a calculated one from the Alexandria database", "space_group": "C2/m", "cell": {"a": 12.944, "b": 4.362, "c": 5.532, "beta": 108.6}, "sites": [["Cu", "4i", 0.2103, 0, 0.2738], ["Au", "2a", 0, 0, 0], ["Au", "4i", 0.1637, 0, 0.7171], ["Au", "4i", 0.4132, 0, 0.6238], ["Zn", "4i", 0.3729, 0, 0.0614]]}}, "values": {"formation_energy_eV_per_atom": -0.116, "energy_above_hull_meV_per_atom": 25, "cohesive_energy_eV_per_atom": 3.21, "band_gap_eV": 0.0, "states_at_fermi_level_per_eV_per_atom": 0.28, "unenhanced_sommerfeld_coefficient_mJ_per_K2_per_mol_of_atoms": 0.66, "density_g_per_cm3": 14.43, "volume_Å3_per_atom": 15.89, "magnetic_order": "none", "formation_energy_with_spin_orbit_eV_per_atom": -0.122, "band_gap_with_spin_orbit_eV": 0.0, "states_at_fermi_level_with_spin_orbit_per_eV_per_atom": 0.28, "dimensions_of_bonding": 3, "is_polar": false, "nearest_neighbours_Å": {"Au–Zn": 2.59, "Cu–Au": 2.61}, "neighbours": {"Cu": "8 Au at 2.61 to 2.82 Å and 3 Zn (1 at 2.72 and 2 at 2.86 Å)", "Au1": "2 Cu at 2.61 Å, 4 Zn at 2.76 Å and 6 Au (4 at 2.99 and 2 at 3.00 Å)", "Au2": "3 Zn (2 at 2.60 and 1 at 2.78 Å), 4 Cu (1 at 2.65, 2 at 2.67 and 1 at 2.73 Å) and 3 Au (2 at 2.84 and 1 at 3.00 Å)", "Au3": "3 Zn (1 at 2.59, 1 at 2.71 and 1 at 2.77 Å), 3 Cu (1 at 2.70 and 2 at 2.82 Å) and 5 Au (2 at 2.84 and 3 at 2.99 Å)", "Zn": "8 Au at 2.59 to 2.78 Å and 3 Cu (1 at 2.72 and 2 at 2.86 Å)"}, "shortest_distances_of_other_pairs_Å": {"Cu–Cu": 3.28, "Zn–Zn": 3.37}, "lowest_mixture_of_other_formulas": [{"formula": "CuAu2Zn", "space_group": "Fm-3m", "share_of_atoms": 0.667, "formation_energy_eV_per_atom": -0.153, "structure_is_from": "the Materials Project"}, {"formula": "Au3Zn", "space_group": "Cmce", "share_of_atoms": 0.222, "formation_energy_eV_per_atom": -0.149, "structure_is_from": "the Materials Project"}, {"formula": "CuAu", "space_group": "P4/mmm", "share_of_atoms": 0.111, "formation_energy_eV_per_atom": -0.055, "structure_is_from": "the Materials Project"}], "energy_above_that_mixture_meV_per_atom": 25}, "notes_on_the_results": {"notes": ["No lower state came from starting with parallel spins."]}, "run_times": {"relaxation_and_ground_state": ["The learned potential PET-MAD, first guess at the structure, which DFT may not use (9 atoms): 12 s on 4 vCPUs (Intel Xeon).", "r²SCAN single point, 4 runs (9 atoms): from 12 s (64 k-points, spin-polarised) to 15 s (72 k-points, spin-polarised) on 4 vCPUs (AMD EPYC), summing to 55 s.", "r²SCAN single point, 6 runs (9 atoms): from 7 s (243 k-points, spin-polarised, light settings) to 14 s (588 k-points) on 16 vCPUs (AMD EPYC), summing to 55 s.", "r²SCAN relaxation, 5 runs (9 atoms): from 8 s (120 k-points, 5 steps) to 25 s (588 k-points, 6 steps) on 16 vCPUs (AMD EPYC), summing to 85 s.", "r²SCAN single point with band energies (9 atoms, 360 k-points, bands at 465 k-points): 13 s on 16 vCPUs (AMD EPYC).", "r²SCAN single point with density of states (9 atoms, 147 k-points, 1,176-point k-mesh for the density of states): 17 s on 16 vCPUs (AMD EPYC).", "r²SCAN+SOC single point with density of states (9 atoms, 147 k-points, 1,176-point k-mesh for the density of states): 50 s on 16 vCPUs (AMD EPYC).", "Together these used 63 vCPU-minutes."]}}